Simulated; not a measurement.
{"formula": "Ba3SbN", "space_group": "P6_3/mmc", "property": "point defect", "of": {"defect": "C on Sb's site"}, "method": {"name": "r²SCAN+rVV10 supercell at one k-point, searched from several starting structures in PBEsol, relaxed in VASP, given its energies by single points in our DFT code, corrected for its size, and set against HSE06's band edges", "program": "VASP 6.6.1 for the supercells' structures, with our DFT code for their energies, our DFT code for the band edges and the permittivity, our DFT code for the search for higher spins, and pydefect 0.10.1 for the correction", "known_error": "Twenty-four acceptors' levels were 0.26 eV from measured ones on average, and mostly too deep; formation energies were 0.5 eV off for Schottky and Frenkel pairs, nearly all in halides, and a like calculation of neutral oxygen vacancies was 0.8 eV off. All those tests but the oxygen vacancies' had VASP's energies for the supercells, and not our DFT code's. For those energies the cells weren't relaxed again in our DFT code, which would usually change the energies only slightly. A capture's relaxation and emission peak are more sensitive to that."}, "notes": ["Charges from +3 to −1 were calculated, in a supercell of 50 atoms whose images lie 10.0 Å apart. There, at one mean-value k-point, away from Γ, VASP relaxed 21 defect structures with PBEsol, and then, with r²SCAN+rVV10, the best at each charge that the defect held. A relaxation stops, often at its first step in the second functional, once it is predicted to gain under 4 meV more in the first or 8 meV in the second, and that gain is counted. One that runs out of steps may have up to 50 meV left. The size correction (after Kumagai and Oba) uses a static permittivity of 25 to 49 by axis.", "N₂ is taken as no richer than at 1000 K and 1 bar, and all else is at 0 K.", "The remaining notes are on the crystal's structure and ground state.", "Without spin–orbit coupling, a narrow gap in r²SCAN+rVV10 of a compound of Sb, Te, Hg or Tl can be too wide as well as too narrow."], "caution": "Some of these results are doubtful; see the notes after them.", "values": {"host_band_gap_eV": 1.43, "stable_charges": null, "transition_levels": [{"charges": "+2/+1", "above_valence_band_eV": null, "below_conduction_band_eV": null}, {"charges": "+1/0", "above_valence_band_eV": null, "below_conduction_band_eV": null}, {"charges": "0/-1", "above_valence_band_eV": null, "below_conduction_band_eV": null}], "formation_energy_with_fermi_level_at_valence_band_top_eV": {"+3": null, "+2": null, "+1": null, "0": 3.56, "-1": 4.52}, "formation_energy_with_fermi_level_in_mid_gap_eV": null, "growth_for_these_energies": {"favours_the_defect": "most", "chemical_potentials_from_elements_at_0_K_eV": {"C": -0.23, "Sb": -3.74}, "in_equilibrium_with": ["solid Ba₂C₃ from our own calculations", "solid Ba₃N from the Materials Project", "solid Ba₂N from the Materials Project"]}, "unpaired_electrons": {"+2": null, "+1": null, "0": 1, "-1": 0}, "capture_of_a_carrier": {"charge_before": -1, "captures": "hole", "zero_phonon_line_eV": 0.96, "relaxation_energy_eV": 0.34, "mean_phonon_energy_meV": 28, "huang_rhys_factor": null, "classical_barrier_to_nonradiative_capture_eV": 0.29, "emission_peak_if_radiative_eV": 0.63, "emission_width_at_300_K_eV": 0.32}}, "structure": {"cell": {"a": 7.529, "c": 6.627}, "sites": [["Ba", "6h", 0.8396, 0.6792, 0.25], ["Sb", "2c", "1/3", "2/3", 0.25], ["N", "2a", 0, 0, 0]], "relaxed_in": "r²SCAN+rVV10", "starting_structure": "a calculated one from the Materials Project"}, "ground_state": {"method": "r²SCAN+rVV10", "program": "our DFT code", "energy_above_hull_meV_per_atom": 0, "magnetic_order": "none"}, "notes_on_the_results": {"notes": ["Aligned by the mean electrostatic potential, HSE06's valence-band top lies 0.28 eV below r²SCAN+rVV10's, and its conduction-band bottom 0.24 eV above r²SCAN+rVV10's, whose gap is 0.92 eV with the supercell's settings. These values leave out spin–orbit coupling, which narrows the ground state's gap by 0.09 eV. Unless it is said below, a deep level stays put while those edges move, so its depth changes by that edge's shift.", "The formation energies and levels are from single points in our DFT code with r²SCAN+rVV10, at the same k-point, on the structures that VASP relaxed: the perfect cell's and the defect's at charges of +3, +2, +1, 0 and −1, and also as the trapped hole distorts it. The elements' energies are our DFT code's too, as the chemical potentials are. The structures, the spins, the orbitals that decide which states count and the relaxation that follows a capture are VASP's. So are r²SCAN's own gap and band edges above.", "At a charge of −1, it has 5 Ba at 2.67 to 3.42 Å, where Sb had 12 Ba at 3.77 to 4.01 Å (of which 7 Ba are now 4.23 to 4.87 Å away), and lies 1.1 Å off the site. At a charge of 0, with one unpaired electron and 74% of the atoms' spin on one C, it has 6 Ba at 2.84 to 4.10 Å, where Sb had 12 Ba at 3.77 to 4.01 Å (of which 6 Ba are now 4.31 to 5.17 Å away), and lies 1.2 Å off the site. At a charge of +1, with two unpaired electrons and 80% of the atoms' spin on one C, it has 6 Ba at 3.01 to 4.08 Å, where Sb had 12 Ba at 3.77 to 4.01 Å (of which 6 Ba are now 4.25 to 5.09 Å away), and lies 1.0 Å off the site. At a charge of +2, with three unpaired electrons and 78% of the atoms' spin on one C, it has 6 Ba at 3.19 to 4.09 Å, where Sb had 12 Ba at 3.77 to 4.01 Å (of which 6 Ba are now 4.11 to 5.07 Å away), and lies 1.0 Å off the site.", "Where a closed shell's last filled and first empty orbitals lay close in energy and were at least partly localised, our DFT code relaxed it in r²SCAN+rVV10 both without spin and as a triplet. For the charge of +3, where they lay 0.18 eV apart, the triplet was then relaxed in VASP too, and there it lies 0.58 eV lower than the closed shell, and so takes its place. No state with opposed spins and no net moment was sought.", "At a charge of −1 the defect can capture a hole from the valence-band top, which frees 0.96 eV. The atoms then move, by 7.0 amu^½ Å in mass-weighted distance, and give 0.34 eV to phonons, so the emission peaks at 0.63 eV. Of that relaxation, 0.14 eV is the correction for the cell's size, mostly for the ions' polarisation beyond it. The motion and its forces are only those within the cell. By the forces that set off that motion, the phonons' mean energy is 28 meV, and so the Huang–Rhys factor is 12. That makes the band 0.23 eV wide at half its height in the cold, and 0.32 eV at 300 K. The two states' parabolas cross 0.29 eV up, which is the classical barrier to capture without light. Any error in HSE06's gap passes into these energies. Stiff modes rule the phonons' mean energy, and far softer ones the atoms' motion, so that Huang–Rhys factor can't be trusted. In our tests in GaN, this method's emission peaks were 0.15 to 0.9 eV too low.", "This method gives each carrier all of its band edge's move from r²SCAN to HSE06, or none of it, though a carrier may really take a part. Carriers that several atoms near the defect share are given none, which may leave the calculated state too low at a charge of +2 and +1. So the energy at a charge of +2 turns on that, and isn't settled. That leaves the list of stable charges and the level (+2/+1) unsettled.", "These numbers aren't settled, and are only for information. Counted from the valence-band top, the runs put the level (+2/+1) at 0.20 eV.", "At a charge of +3, where it isn't stable, the last carriers may be the band's own, which only so small a cell holds near the defect. Each charge's spin was chosen at a k-point that splits degenerate levels, and in PBEsol unless another came close there or a triplet was run as above, so a higher one may be the true one. Only the nearest neighbours are listed, so longer bonds may be left out.", "With two or more holes, this defect may have a lower structure than the search found, since the atoms around it can then bond or move in more ways than were tried. So the values that this is likeliest to change aren't given, and the others are for the structures that were found.", "The remaining notes are on the crystal's structure and ground state.", "Learned potentials relaxed some other structures of this formula and put them higher, and DFT didn't calculate them, so one may still be lower."]}, "run_times": {"this_property": ["Our DFT code, r²SCAN single point, 2 runs (10 atoms): 8 s (36 k-points) and 11 s (150 k-points) on 4 vCPUs.", "Our DFT code, r²SCAN single point with band energies, 2 runs (10 atoms, 36 k-points): 10 s (bands at 3 k-points) and 16 s (bands at 40 k-points) on 4 vCPUs (AMD EPYC).", "Our DFT code, HSE06 single point with band energies (10 atoms, 4×4×4 k-mesh, bands at 2 k-points): 89 s on 16 vCPUs (AMD EPYC).", "Our DFT code, r²SCAN single point with band energies (10 atoms, 80 k-points, bands at 4 k-points): 9 s on 4 vCPUs (AMD EPYC).", "Our DFT code, r²SCAN DFPT Γ-point phonons, permittivity and Born charges with their ground state (10 atoms, 80 k-points, 252-point k-mesh for the density and further k-points of its own for the field's response): 62 s on 16 vCPUs (AMD EPYC).", "pydefect, finite-size charge corrections, 29 runs: 2 to 4 s each on 4 vCPUs, summing to 72 s.", "Our DFT code, r²SCAN+rVV10 relaxation of a supercell's atoms, to compare its spins, 2 runs (50 atoms, 1 k-point): 10 min (10 steps) and 28 min (spin-polarised, 9 steps) on 4 vCPUs (Intel Xeon).", "Our DFT code, r²SCAN+rVV10 single point, 7 runs (50 atoms, 1 k-point): from 17 s to 3.6 min (spin-polarised, charged cell) on 4 vCPUs (Intel Xeon), summing to 13 min.", "Our DFT code, r²SCAN+rVV10 single point with band energies, 2 runs (10 atoms, 80 k-points): 8 s (bands at 4 k-points) and 31 s (bands at 15 k-points) on 4 vCPUs (Intel Xeon).", "Its runs, timed or not, include those on the perfect crystal, and any on an element, but not those behind its hull of competing phases."]}}